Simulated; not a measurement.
{"fragment": "Ru(acac)3", "formula": "RuC15H21O6", "abbreviations": {"acac": "acetylacetonate, C5H7O2"}, "face": "CsCl-type RuSi(110)", "about": "Part of a network of reactions for the thermal atomic layer deposition of RuSi on itself. The slab was cut from the crystal at rev-vdW-DF2's lattice (a = 2.931 Å), and is 6.3 Å thick, with its lowest 50% of atoms held and Ru and Si outermost. In rev-vdW-DF2 it had the lowest surface energy of 8 endings of 5 low-index faces that aren't polar, each in its smallest cell, at chemical potentials midway between those of the film's equilibria with its two neighbouring solids. In rev-vdW-DF2's tests of this slab with Cl, CO and an adatom, a finer k-mesh than the energies' moved an energy of adsorption by up to 0.03 eV (1.5%), a wider cell (where the site was the same) by 0.02 eV (1.1%), and more held layers by 0.04 eV (2.2%), where the percentages are of those energies' mean size. The film is taken to be this form of the crystal, though it may grow in another, or be amorphous.", "method": "Plane-wave PAW DFT. rev-vdW-DF2 made the structures and vibrations, from starts that learned potentials proposed, and r²SCAN+rVV10, optB88-vdW and RPBE are single points on those structures. optB88-vdW is close kin to rev-vdW-DF2, so their agreement shows little, and RPBE has no dispersion, so it binds large fragments too weakly. A star marks what is adsorbed. Each fragment is alone in its cell on a clean face, where a film that grows is crowded and rough. Energies are electronic, with no zero-point energy unless they say so. The slab is Ru56Si56, with its lowest 56 atoms held, in a cell of 1.70 nm² by 27.5 Å, with a dipole correction. Its k-mesh is 2×2 shifted for structures and 3×3 for energies, which are extrapolated from a Gaussian smearing of 0.2 eV. Each energy had a search for lower electronic states. rev-vdW-DF2's also tested for a magnet, and the other methods have spin only where it found one. Free molecules and solids were relaxed in rev-vdW-DF2 too, in cells and meshes of their own, and each method has one cutoff for them and the slab. Atoms count as bonded within 1.22 times the sum of their covalent radii plus 0.1 Å, and hollows of different stacking aren't told apart. Wavenumbers are with the slab held still, so by the reduced mass the stretch of a bond to one of its atoms is too low, by up to about half where that atom is much the lighter.", "search": "The learned potential PET-MAD relaxed 112 starts, which were made by bringing the free molecule down onto the face, so a form that lies behind a barrier isn't among them. It then tried 96 changes to the lowest. Another learned potential relaxed 144 more starts. DFT relaxed 4 of the proposed structures. Its metal stayed off the slab. ", "known_errors": ["Against 9 binding energies of H, O and small molecules on Ru, Rh and Ir, derived from measurements, the mean absolute error was 0.33 eV (29% of the mean size) in rev-vdW-DF2, 0.49 (43%) in r²SCAN+rVV10, 0.33 (29%) in optB88-vdW and 0.29 (25%) in RPBE. In rev-vdW-DF2, all of them were too strong. RPBE's error is mostly that of NH₃ and two alkanes, which it binds too weakly or not at all. In rev-vdW-DF2, 7 differences between them of over 0.2 eV (0.61 on average) were 25% off, and 100% had the right sign. So rev-vdW-DF2 missed our pass mark (0.2 eV and 25%, with differences under 50% off and 85% right in sign). Trends between faces are barely tested. No measured case had a halogen, a precursor or a large ligand, or was on Mo or a compound.", "In all 26 whole reactions that were checked against tabulated enthalpies (of metal halides, carbonyls and RuO₄), all four methods put the way from the gaseous precursor to the film too far uphill, by a mean 1.6 to 1.9 eV a molecule (47% to 57% of the mean size). Their spread doesn't show this error, and how it's shared among the steps is unknown.", "A random 75 early fragments were searched again, about three times as hard and from another seed. In rev-vdW-DF2 that found a state over 0.1 eV lower (3% of a mean formation energy) in 6 of them, by at most 0.8 eV. The larger ones among them had had about 50 to 65 starts on PET-MAD, where later ones have 112."], "adsorption_energy_eV": {"reaction": "Ru(acac)3(g) → Ru(acac)3*", "unpaired_electrons_in_the_gas": 1, "rev-vdW-DF2": -1.25, "r²SCAN+rVV10": -1.4, "optB88-vdW": -1.32, "RPBE": 2.08, "range": "3.48 eV, 230% of their mean size (0.15 eV without RPBE)", "signs": "differ, but only by RPBE's"}, "formation_energy_eV": {"reaction": "Ru(solid) + 15 CH4(g) + 6 H2O(g) → Ru(acac)3* + 25.5 H2(g)", "rev-vdW-DF2": 15.82, "r²SCAN+rVV10": 17.52, "optB88-vdW": 15.1, "RPBE": 22.05, "range": "6.95 eV, 39% of their mean size (2.42 eV without RPBE)", "signs": "agree"}, "desorption": {"about": "Whole, by detailed balance with an ideal gas, assuming that every collision sticks with no barrier, on 15 sites a nm². It may react sooner. The adsorbate's atoms vibrate harmonically on a rigid slab, with imaginary modes and those under 50 cm⁻¹ raised to that, which understates the entropy of what is loosely bound.", "°C": [200, 300, 400], "rev-vdW-DF2_zero_point_change_on_adsorbing_eV": -0.0, "free_energy_of_adsorption_at_10_Pa_eV": {"rev-vdW-DF2": [0.61, 1.0, 1.39], "r²SCAN+rVV10": [0.45, 0.84, 1.23], "optB88-vdW": [0.53, 0.93, 1.31]}, "log10_rate_constant_per_s": {"rev-vdW-DF2": [10.1, 12.3, 13.9], "r²SCAN+rVV10": [8.4, 11.0, 12.8], "optB88-vdW": [9.3, 11.7, 13.4], "range": [1.7, 1.3, 1.1]}, "unbound_at_this_structure_or_too_weakly_bound_for_a_rate_in": ["RPBE"]}, "in_rev-vdW-DF2": {"bonded": "C to 1 Ru (×3); O to 1 Si; O to 1 Ru", "bonds_to_the_slab_Å": {"C6–Ru(s)": [2.2], "O7–Si(s)": [1.8], "C8–Ru(s)": [2.29], "O21–Ru(s)": [2.2], "C22–Ru(s)": [2.34]}, "own_bonds_Å": {"C2–C6": 1.51, "Ru1–O7": 2.06, "C6–O7": 1.43, "C6–C8": 1.43, "C8–C10": 1.46, "C10–C11": 1.5, "Ru1–O15": 2.07, "C10–O15": 1.27, "Ru1–C20": 2.14, "C16–C20": 1.51, "Ru1–O21": 2.08, "C20–O21": 1.34, "C20–C22": 1.52, "C22–C24": 1.44, "C24–C25": 1.5, "Ru1–O29": 2.03, "C24–O29": 1.28, "C30–C34": 1.51, "Ru1–O35": 2.02, "C34–O35": 1.29, "C34–C36": 1.39, "C36–C38": 1.41, "C38–C39": 1.51, "Ru1–O43": 2.03, "C38–O43": 1.27}, "bader_charge_e": -0.86, "bader_charges_e": {"Ru1": 1.46, "C2": 0.02, "C6": 0.35, "O7": -1.24, "C8": -0.11, "C10": 0.81, "C11": -0.0, "O15": -1.07, "C16": 0.02, "C20": 0.55, "O21": -1.03, "C22": -0.16, "C24": 0.75, "C25": 0.01, "O29": -1.05, "C30": 0.02, "C34": 0.72, "O35": -1.08, "C36": -0.05, "C38": 0.77, "C39": 0.02, "O43": -1.08}, "work_function_eV": {"clean": 5.13, "with_it": 3.75}, "d_band_centre_of_the_bonded_atoms_when_clean_eV": -1.32, "largest_move_of_a_slab_atom_Å": 0.32, "wavenumbers_cm-1": "31 39 44 55 61 67 83 94 104 112 117 126 138 146 161 168 178 183 203 208 224 232 236 239 251 257 262 274 280 291 310 331 338 345 364 401 415 424 436 451 473 496 510 535 548 559 582 612 624 631 645 651 676 683 770 789 803 822 864 891 922 930 938 955 964 981 982 997 1002 1005 1008 1010 1012 1016 1018 1076 1110 1184 1185 1190 1243 1260 1270 1333 1334 1340 1346 1347 1349 1352 1379 1387 1398 1400 1407 1410 1413 1417 1419 1420 1422 1428 1434 1450 1464 1491 1514 1541 2842 2899 2917 2928 2940 2947 2956 2960 2978 2988 2994 3004 3008 3013 3015 3034 3036 3051 3052 3058 3110", "poses_and_their_eV_above_it_on_the_structures_mesh": [["C to 1 Ru (×3); O to 1 Si; O to 1 Ru", 0.0], ["O to 1 Ru (×2); C to 1 Ru (×2)", 0.11], ["C to 1 Ru (×4); O to 1 Si (×2)", 0.16], ["C to 1 Ru (×4); O to 1 Si (×2)", 0.25]], "structure_Å": "Ru1 0.00 0.00 3.60; C2 3.06 -2.01 2.69; H3 3.44 -3.04 2.73; H4 3.79 -1.39 2.13; H5 3.00 -1.59 3.71; C6 1.68 -1.95 2.09; O7 1.20 -0.61 2.04; C8 0.72 -2.97 2.39; H9 1.14 -3.95 2.64; C10 -0.62 -2.79 2.92; C11 -1.42 -4.02 3.23; H12 -2.50 -3.81 3.13; H13 -1.23 -4.30 4.28; H14 -1.15 -4.87 2.59; O15 -1.14 -1.69 3.28; C16 -1.65 2.72 3.50; H17 -2.53 2.15 3.81; H18 -1.96 3.53 2.82; H19 -1.17 3.17 4.38; C20 -0.68 1.84 2.75; O21 -1.21 0.80 2.11; C22 0.58 2.54 2.27; H23 0.44 3.64 2.23; C24 1.66 2.25 3.18; C25 2.92 3.06 3.29; H26 3.02 3.42 4.33; H27 3.79 2.43 3.07; H28 2.92 3.91 2.60; O29 1.52 1.28 4.00; C30 1.71 -2.42 6.72; H31 1.38 -2.71 7.73; H32 1.83 -3.32 6.10; H33 2.70 -1.94 6.79; C34 0.75 -1.47 6.06; O35 1.07 -1.18 4.84; C36 -0.37 -1.00 6.75; H37 -0.51 -1.36 7.76; C38 -1.30 -0.07 6.25; C39 -2.46 0.36 7.12; H40 -3.40 -0.03 6.68; H41 -2.54 1.45 7.12; H42 -2.37 -0.01 8.14; O43 -1.27 0.48 5.10; Ru(s) 1.16 -2.83 0.14; Si(s) 1.15 -0.20 0.28; Ru(s) -1.26 0.59 -0.08; Ru(s) 1.09 2.28 0.00"}, "run_times": ["a search for a fragment's poses with the learned potential PET-MAD (155 atoms): 2,642 s on 16 vCPUs (AMD EPYC).", "relaxations with a learned potential, and not DFT (155 atoms): 49 s on one shared H100.", "rev-vdW-DF2 relaxation of a slab, 5 runs (112 to 155 atoms): 51 to 1,728 s each on 16 vCPUs (AMD EPYC, Intel Xeon).", "rev-vdW-DF2 single point on a slab, with a search for lower electronic states, 3 runs (112 to 155 atoms): 35 to 625 s each on 16 vCPUs (AMD EPYC).", "r²SCAN+rVV10 single point on a slab, with a search for lower electronic states, 2 runs (112 to 155 atoms): 280 to 315 s each on 16 vCPUs (AMD EPYC).", "optB88-vdW single point on a slab, with a search for lower electronic states, 2 runs (112 to 155 atoms): 85 to 97 s each on 16 vCPUs (AMD EPYC).", "RPBE single point on a slab, with a search for lower electronic states, 2 runs (112 to 155 atoms): 56 to 91 s each on 16 vCPUs (AMD EPYC).", "rev-vdW-DF2 force constants of an adsorbate by finite differences in the DFT code, 8 runs (155 atoms): 844 to 1,712 s each on 16 vCPUs (AMD EPYC)."]}